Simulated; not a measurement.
{"reaction": "GeCl3(OPh) → GeCl3 + OPh", "what": "Loss of OPh from trichloro(phenoxy)germane as a radical, in the gas", "ligands": {"OPh": "phenoxo"}, "about": "Each species is calculated as one uncharged molecule in vacuum, in its lowest form found, whatever its form in a real solid, liquid or vapour. Molecules are chosen to fill series, and some have never been made.", "series": ["Loss of OPh from MCl3(OPh) as a radical, in the gas", "Loss of X from GeCl3X as a radical, in the gas"], "method": {"program": "The DFT code, in Gaussian basis sets, with all electrons and scalar relativity (X2C).", "structures": "Shapes, conformers and spins were searched with the learned potential OrbMol-v2. The lowest few of each spin were then relaxed in PBE0-D3(BJ), which also gave the harmonic vibrations. That used x2c-TZVPPall on C and H, and the energies' basis on other atoms.", "energies": "Single points on those structures, each with a search for lower electronic states, in x2c-TZVPPall (quadruple zeta from K on) with added diffuse functions, and with no counterpoise correction. Open shells are unrestricted, and so is a singlet where that lowers it. Each species has the spin that is lowest in ωB97M-V, which is the main method. ωB97M(2) is a double hybrid.", "CCSD(T)": "On restricted Hartree–Fock orbitals, in x2c-TZVPPall, plus MP2's change on going to x2c-QZVPPall with added diffuse functions. Hf to Hg instead have cc-pwCVTZ-PP and cc-pwCVQZ-PP, with core potentials. The valence is correlated, with any shells just under it, and the rest is frozen. It isn't extrapolated to a complete basis.", "thermal_terms": "An ideal gas at 1 bar, of rigid rotors with PBE0-D3(BJ)'s unscaled harmonic vibrations. The entropy of modes under about 100 cm⁻¹ is damped by Grimme's formula. Only one conformer counts, so entropies and free energies of floppy molecules are rough. All the methods share these terms, and the spin–orbit shift.", "charges_and_bond_orders": "Intrinsic charges and spin populations come from the DFT code's own form of intrinsic atomic orbitals, and bond orders are Wiberg–Mayer indices in similar orbitals.", "spin_orbit_coupling": "Only degenerate radicals' first-order lowering is counted, from their PBE0 orbitals, or for a free atom from the DFT code's built-in PBE atom."}, "check_against_measurements": "This reaction counts as unchecked, as the check had too few cases like it. On 36 measured main-group bond enthalpies (nearly all to H, halogens or alkyls, and none of them to Ga or In), ωB97M-V is off by a mean of 10 kJ/mol (3.1%), and passes the marks that were set beforehand.", "check_of_the_search": "Of 139 random reactions that were searched again, with 2.5 times the effort and other random starts, 0 of 263 species and 2 of 32 saddles came out over 4 kJ/mol lower. The largest fall in a barrier was 41 kJ/mol (13%). The reaction enthalpies moved by a mean of 0.1 kJ/mol (0.04%). That leaves out 1 whose repeat hadn't ended.", "products_less_reactants": {"enthalpy_at_298_K_kJ_per_mol": {"ωB97M-V": 276.6, "PBE0-D3(BJ)": 263.2, "r²SCAN-D4": 253.1, "ωB97M(2)": 293.4, "CCSD(T)": 293.1}, "agreement": "The 5 values agree on its sign. They span 40 kJ/mol, or 15% of ωB97M-V's.", "its_parts_kJ_per_mol": {"ωB97M-V electronic energy": 286.7, "spin–orbit shift": 0.0, "PBE0-D3(BJ) zero-point energy": -10.6, "heating to 298 K": 0.5}, "PBE0-D3(BJ)_entropy_at_298_K_J_per_mol_K": 187, "ωB97M-V_Gibbs_energy_at_1_bar_kJ_per_mol": {"298 K": 221, "500 K": 180, "700 K": 140}, "D3(BJ)_dispersion's_part_of_PBE0's_value_kJ_per_mol": 15.4}, "the_broken_bond_in_PBE0-D3(BJ)": {"ligand": "OPh", "distances_Å": {"Ge–O": 1.751}, "bond_order": 0.77, "relaxed_force_constant_N_per_m": 392, "ligand's_intrinsic_charge_e": -0.39, "ligand's_Bader_charge_e": -0.59, "electronic_energy_to_part_the_unrelaxed_fragments_kJ_per_mol": 311, "their_relaxation_afterwards_kJ_per_mol": {"the rest": -4, "the ligand": -35}}, "ceilings_on_the_rate": {"method": "A rough ceiling, as no path was searched: the equilibrium constant, times the rate at which the two products would rejoin if every collision of hard spheres 5 Å across did so, and at most kT/h. A barrier to rejoining, a change of spin or the need to line up makes the real rate lower, perhaps by powers of ten. It's the forward rate alone, in the high-pressure limit, so a small molecule at a reactor's pressure can be far slower, and a surface far faster. The rates aren't checked against measurements, and an error of 10 kJ/mol changes one 8-fold at 300 °C. The methods share their entropies, whose error can be tenfold too, and isn't in the spread.", "200 °C": {"log10_of_the_rate_per_s": {"ωB97M-V": -10.8, "PBE0-D3(BJ)": -9.3, "r²SCAN-D4": -8.2, "ωB97M(2)": -12.7, "CCSD(T)": -12.6}, "spread_across_methods_in_powers_of_ten": 4.5, "in_ωB97M-V": {"set_by": "the products' parting", "ΔH_kJ_per_mol": 275, "log10_of_the_prefactor_of_exp(−ΔH/RT)_per_s": 19.5}}, "300 °C": {"log10_of_the_rate_per_s": {"ωB97M-V": -5.4, "PBE0-D3(BJ)": -4.2, "r²SCAN-D4": -3.3, "ωB97M(2)": -7.0, "CCSD(T)": -6.9}, "spread_across_methods_in_powers_of_ten": 3.7, "in_ωB97M-V": {"set_by": "the products' parting", "ΔH_kJ_per_mol": 274, "log10_of_the_prefactor_of_exp(−ΔH/RT)_per_s": 19.5}}, "400 °C": {"log10_of_the_rate_per_s": {"ωB97M-V": -1.7, "PBE0-D3(BJ)": -0.6, "r²SCAN-D4": 0.2, "ωB97M(2)": -3.0, "CCSD(T)": -2.9}, "spread_across_methods_in_powers_of_ten": 3.1, "in_ωB97M-V": {"set_by": "the products' parting", "ΔH_kJ_per_mol": 273, "log10_of_the_prefactor_of_exp(−ΔH/RT)_per_s": 19.5}}}, "species": [{"species": "GeCl3(OPh)", "name": "trichloro(phenoxy)germane", "formula": "C6H5Cl3GeO", "spin": "singlet", "starts_relaxed": {"by the learned potential": 24, "by DFT, until clearly higher": 3}, "in_PBE0-D3(BJ)": {"bonds_to_the_centre": [{"ligand": "Cl", "count": 1, "distances_Å": {"Ge–Cl": 2.106}, "bond_order": 0.92, "relaxed_force_constant_N_per_m": 284, "ligand's_intrinsic_charge_e": -0.26}, {"ligand": "Cl", "count": 2, "distances_Å": {"Ge–Cl": 2.118}, "bond_order": 0.89, "relaxed_force_constant_N_per_m": 267, "ligand's_intrinsic_charge_e": -0.27}, {"ligand": "OPh", "count": 1, "distances_Å": {"Ge–O": 1.751}, "bond_order": 0.77, "relaxed_force_constant_N_per_m": 392, "ligand's_intrinsic_charge_e": -0.39}], "angles_degrees": {"Cl–Ge–Cl": [109, 111], "Cl–Ge–O": [105, 111]}, "centre's_charge_e": {"intrinsic": 1.2, "Bader": 2.12}, "dipole_moment_D": 1.44, "highest_filled_level_eV": -7.25, "orbital_gap_eV": 5.21, "zero_point_energy_kJ_per_mol": 261.6, "entropy_at_298_K_J_per_mol_K": 458, "strongest_harmonic_infrared_bands_[cm⁻¹,km/mol]": [[449, 76], [463, 91], [884, 109], [1254, 216], [1532, 102]], "atoms_Å": "Ge 0.000 0.000 0.000; Cl 2.030 -0.541 -0.148; Cl -0.295 1.985 -0.677; Cl -0.666 -0.133 2.006; C -2.786 -0.294 -2.154; C -4.164 -0.262 -2.304; C -4.980 -0.986 -1.449; C -4.414 -1.749 -0.439; C -3.038 -1.789 -0.278; C -2.232 -1.060 -1.139; O -0.861 -1.137 -1.016; H -2.135 0.262 -2.815; H -4.599 0.334 -3.097; H -6.056 -0.957 -1.569; H -5.045 -2.320 0.231; H -2.579 -2.383 0.503"}}, {"species": "GeCl3", "name": "germanium trichloride", "formula": "Cl3Ge", "spin": "doublet", "⟨S²⟩_in_ωB97M-V": 0.754, "starts_relaxed": {"by the learned potential": 16, "by DFT, until clearly higher": 3}, "in_PBE0-D3(BJ)": {"bonds_to_the_centre": [{"ligand": "Cl", "count": 3, "distances_Å": {"Ge–Cl": 2.149}, "bond_order": 0.96, "relaxed_force_constant_N_per_m": 230, "ligand's_intrinsic_charge_e": -0.26}], "angles_degrees": {"Cl–Ge–Cl": [109]}, "centre's_charge_e": {"intrinsic": 0.78, "Bader": 1.49}, "centre's_intrinsic_spin_population": 0.59, "dipole_moment_D": 1.15, "highest_filled_level_eV": -7.64, "orbital_gap_eV": 2.95, "zero_point_energy_kJ_per_mol": 9.8, "entropy_at_298_K_J_per_mol_K": 336, "strongest_harmonic_infrared_bands_[cm⁻¹,km/mol]": [[128, 3], [162, 4], [379, 9], [418, 183]], "atoms_Å": "Ge 0.000 0.000 0.000; Cl 1.586 -1.138 -0.899; Cl 0.638 2.044 0.179; Cl -0.378 -0.783 1.965"}}, {"species": "OPh", "name": "phenoxyl radical", "formula": "C6H5O", "smiles": "[O]c1ccccc1", "spin": "doublet", "⟨S²⟩_in_ωB97M-V": 0.799}], "run_times": ["search over shapes, conformers and spins, with the learned potential OrbMol-v2, 3 runs (4 to 16 atoms): 15 to 85 s each on 4 vCPUs (AMD EPYC).", "PBE0-D3(BJ) relaxations and vibrations, in the DFT code (16 atoms): 532 s on 8 vCPUs (AMD EPYC).", "single points in four functionals, with PBE0's charges and bond orders, in the DFT code (16 atoms): 372 s on 8 vCPUs (Intel Xeon).", "PBE0-D3(BJ) relaxations and vibrations, in the DFT code, 2 runs (4 to 12 atoms): 124 to 241 s each on 4 vCPUs (AMD EPYC).", "single points in four functionals, with PBE0's charges and bond orders, in the DFT code, 2 runs (4 to 12 atoms): 41 to 112 s each on 4 vCPUs (AMD EPYC).", "CCSD(T) in a triple-zeta basis, and MP2 in a quadruple-zeta one, in the DFT code (16 atoms): 421 s on 32 vCPUs (AMD EPYC).", "CCSD(T) in a triple-zeta basis, and MP2 in a quadruple-zeta one, in the DFT code (4 atoms): 48 s on 8 vCPUs (AMD EPYC).", "CCSD(T) in a triple-zeta basis, and MP2 in a quadruple-zeta one, in the DFT code (12 atoms): 214 s on 16 vCPUs (AMD EPYC).", "PBE0-D3(BJ) single points of the two unrelaxed fragments, in the DFT code (12 atoms): 10 s on 8 vCPUs (AMD EPYC)."]}